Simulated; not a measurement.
{"formula": "CuBO2", "space_group": "I-42d", "property": "self-trapping of a carrier as a small polaron", "of": {"carrier": "electron"}, "method": {"name": "r²SCAN supercell at one k-point, searched from several distortions in PBEsol, with the carrier's self-interaction avoided by taking its energy from an orbital of the distorted, neutral cell and its forces from a run with a twentieth of it", "program": "VASP 6.6.1, with our DFT code for the permittivities", "known_error": "In 34 cases in oxides and halides, of which only three were free holes, it agreed with measurement on whether a carrier traps itself."}, "notes": ["A starting distortion around a single atom was calculated for Cu, and for no other element.", "The remaining notes are on the crystal's structure and ground state.", "r²SCAN binds monovalent Cu in oxides too weakly against divalent Cu and the metal, by about 0.1 eV for each Cu atom in our test against measurement. So it makes Cu₂O unstable against CuO and Cu, though the real one is stable.", "r²SCAN puts Cu's and Ag's filled d levels too high, so such a compound's gap is typically 0.8 to 1.5 eV too narrow, and can close."], "structure": {"cell": {"a": 4.326, "c": 6.856}, "sites": [["Cu", "4a", 0, 0, 0], ["B", "4b", 0, 0, 0.5], ["O", "8d", 0.3694, 0.25, 0.125]], "relaxed_in": "r²SCAN", "starting_structure": "a guess, made by putting other elements into a known structure and scaling its cell"}, "values": {"trapping_energy_eV": 0.0}, "ground_state": {"method": "r²SCAN", "program": "our DFT code", "energy_above_hull_meV_per_atom": 232, "magnetic_order": "none"}, "notes_on_the_results": {"notes": ["The supercell has 104 atoms, and its images lie 9.7 Å apart. In that cell, at one mean-value k-point, away from Γ, VASP relaxed two starting distortions with PBEsol, in which none bound the electron, and then the likeliest of them with r²SCAN. In r²SCAN, at that k-point, the undistorted cell's lowest empty orbital is 52% on Cu, 43% on O and 5% on B, counting only what lies within spheres about the atoms, which would miss much of it if it is s-like.", "No self-trapped electron was found. From the likeliest starting structure it spread too far to count as localised in both functionals, even when the forces that it exerts on the atoms were artificially increased. So the trapping energy is given as 0. A large polaron, wider than the cell, isn't ruled out."]}, "run_times": {"this_property": ["Our DFT code, r²SCAN single point (8 atoms, 128 k-points): 5 s on 4 vCPUs (AMD EPYC).", "Our DFT code, r²SCAN DFPT Γ-point phonons, permittivity and Born charges with their ground state (8 atoms, 7×7×7 k-mesh, further k-points of its own for the field's response): 22 s on 16 vCPUs (AMD EPYC)."]}}